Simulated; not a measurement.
{"formula": "Mg", "space_group": "P6_3/mmc", "property": "the optical frequencies, with the atoms that move in each", "method": {"name": "lattice dynamics at Γ, starting from the crystal as relaxed in r²SCAN+D3", "program": "our DFT code", "run_in": "r²SCAN+D3", "as_run": ["Our DFT code calculated the vibrations at Γ by perturbation theory in r²SCAN+D3, for the relaxed crystal."], "in_general": "The harmonic frequencies at the zone centre of the primitive cell are calculated in the ground state's own method and magnetic order, for a metal or an insulator. They leave out the longitudinal shift, anharmonicity and the rest of the zone, so they can't show that a crystal is stable. Against 15 or more crystals' measurements, r²SCAN's and HSE06's highest frequency was typically 2 or 3% off, more if soft. Our DFT code gives the force constants, or VASP the forces on displaced atoms, from which our own scripts take them. The scripts impose the crystal's symmetry and the acoustic sum rule, and find the modes."}, "notes": ["Our DFT code calculated the vibrations at Γ by perturbation theory in r²SCAN+D3, for the relaxed crystal."], "values": {"lowest_optical_vibration_at_Γ_in_cm⁻¹": 138, "highest_vibration_at_Γ_without_the_longitudinal_shift_in_cm⁻¹": 275}, "structure": {"cell": {"a": 3.154, "c": 5.111}, "sites": [["Mg", "2c", "1/3", "2/3", 0.25]], "relaxed_in": "r²SCAN+D3", "starting_structure": "a measured one from the Crystallography Open Database"}, "notes_on_the_results": {"notes": ["Optical vibrations at Γ in cm⁻¹: 138 (×2), 275.", "The root mean square of all the frequencies at Γ, with the three acoustic ones as zero, is 138 cm⁻¹."]}, "run_times": {"this_calculation": ["Our DFT code, r²SCAN+D3 DFPT Γ-point phonons with their ground state (2 atoms, 5,733 k-points): 18 s on 16 vCPUs (AMD EPYC)."]}}